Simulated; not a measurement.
{"formula": "ErCuS2", "space_group": "Pnma", "property": "lattice thermal conductivity", "of": {"temperature_K": 300}, "method": {"name": "the phonons' Boltzmann equation with three-phonon, four-phonon and isotope scattering, and wave-like tunnelling between branches, on forces from r²SCAN", "program": "Our DFT code, phono3py 4.13 and FourPhonon 1.3, with our own scripts for the force constants", "known_error": "In our test of r²SCAN near 300 K on 7 crystals with such strongly damped phonons, it was typically a factor of 1.4 from the measured value, and mostly too low."}, "notes": ["The conductivity is a mean over directions, for the perfect lattice as it is at 0 K, whether or not that survives to this temperature.", "The force constants were fitted to the forces in 86 randomly displaced supercells, with Born charges found by perturbation theory in our DFT code with r²SCAN.", "The strongest bonds set the cubic forces' share, which says little of a loosely held atom.", "The carriers' medians are weighted by the heat that each mode carries, and that of the free path needn't be the product of the other two. These medians follow whichever modes still carry the heat, so more scattering can raise them.", "Branches are counted from the lowest at each wavevector.", "The phonons' mesh has 585 wavevectors, and a listed mode's share of the heat is that of all its equivalent wavevectors together. The modes nearest Γ also stand for the longer waves that the mesh misses, so their shares, and those of the lowest frequencies, depend on the mesh. The four-phonon rates are sampled at random, so the lifetime and share of a mode that is scattered mostly that way can be far off.", "Tunnelling between branches is in the conductivity, and is left out of the shares of the heat and of the medians.", "The 4f levels of Er, which scatter phonons and hold heat in a real crystal, are left out.", "An element's sites are numbered in the order in which the structure lists them.", "Wavevectors q are in the reciprocal axes of the conventional cell.", "Our tests of these vibrations against measurement had no crystal with a partly filled 4f shell in the core.", "The remaining notes are on the crystal's structure and ground state.", "Er is calculated as trivalent, with its 4f electrons held in the core, so their moment and levels are left out. Its PAW file is pslibrary's, regenerated with an added f projector that was set by agreement with VASP.", "r²SCAN puts Cu's and Ag's filled d levels too high, so such a compound's gap is typically 0.6 to 1.1 eV too narrow, and can close."], "caution": "Some of these results are doubtful; see the notes after them.", "values": {"conductivity_W_per_m_K": 2.1, "conductivity_by_axis_W_per_m_K": {"a": 2.0, "b": 2.6, "c": 1.8}, "isotopically_pure_conductivity_W_per_m_K": 2.2, "conductivity_in_100_nm_grains_W_per_m_K": 1.5, "conductivity_by_axis_within_one_100_nm_grain_W_per_m_K": {"a": 1.2, "b": 2.0, "c": 1.3}, "frequency_below_which_heat_is_carried_in_100_nm_grains_cm-1": {"50%": 45, "90%": 124}, "percent_of_heat_by_the_lowest_three_branches_in_100_nm_grains": 57, "lattice_thermal_diffusivity_mm2_per_s": 1.1, "isochoric_heat_capacity_MJ_per_m3_K": 1.91, "heat_carriers": {"median_free_path_nm": 39, "median_speed_km_per_s": 2.1, "median_lifetime_ps": 15, "percent_of_heat_capacity_that_carries_half_the_heat": 0.52}, "frequency_below_which_heat_is_carried_cm-1": {"50%": 37, "90%": 95}, "percent_of_heat_by_frequency_cm-1": {"0 to 20": 13, "20 to 40": 45, "40 to 60": 23, "60 to 80": 9, "80 to 100": 2, "100 to 120": 3, "120 to 140": 2, "over 140": 5}, "percent_of_heat_by_branch": {"1": 19, "2": 27, "3": 21, "4": 10, "5": 7, "6": 2, "7 to 48": 14}, "modes_that_carry_the_most_heat": [{"branch": 3, "at": "q = (1/5, 0, 0)", "equivalent_wavevectors": 2, "frequency_cm-1": 22, "speed_km_per_s": 4.3, "lifetime_ps": 68, "percent_of_heat": 4.2}, {"branch": 3, "at": "q = (0, 0, 1/9)", "equivalent_wavevectors": 2, "frequency_cm-1": 29, "speed_km_per_s": 4.7, "lifetime_ps": 40, "percent_of_heat": 3.8}, {"branch": 1, "at": "q = (1/5, 0, 0)", "equivalent_wavevectors": 2, "frequency_cm-1": 10, "speed_km_per_s": 2.0, "lifetime_ps": 250, "percent_of_heat": 3.5}, {"branch": 4, "at": "q = (1/5, 0, 1/9)", "equivalent_wavevectors": 4, "frequency_cm-1": 37, "speed_km_per_s": 4.5, "lifetime_ps": 23, "percent_of_heat": 3.1}, {"branch": 2, "at": "q = (0, 1/13, 0)", "equivalent_wavevectors": 2, "frequency_cm-1": 14, "speed_km_per_s": 2.2, "lifetime_ps": 130, "percent_of_heat": 3.0}, {"branch": 2, "at": "q = (1/5, 1/13, 0)", "equivalent_wavevectors": 4, "frequency_cm-1": 21, "speed_km_per_s": 2.4, "lifetime_ps": 58, "percent_of_heat": 2.5}, {"branch": 3, "at": "q = (0, 1/13, 0)", "equivalent_wavevectors": 2, "frequency_cm-1": 31, "speed_km_per_s": 4.5, "lifetime_ps": 24, "percent_of_heat": 2.5}, {"branch": 3, "at": "q = (1/5, 1/13, 0)", "equivalent_wavevectors": 4, "frequency_cm-1": 36, "speed_km_per_s": 4.1, "lifetime_ps": 19, "percent_of_heat": 2.4}], "heat_capacity_weighted_anharmonic_linewidth_percent_of_frequency": 4.6, "that_linewidth_without_four_phonon_scattering_percent": 2.9, "cubic_forces_at_classical_thermal_displacements_percent_of_harmonic": 22, "four_phonon_percent_of_heat_carrying_phonons_scattering": 19, "tunnelling_percent_of_conductivity": 9}, "structure": {"cell": {"a": 13.278, "b": 3.911, "c": 6.214}, "sites": [["Er", "4c", 0.1341, 0.25, 0.0003], ["Cu", "4c", 0.4556, 0.25, 0.1215], ["S", "4c", 0.2956, 0.25, 0.2595], ["S", "4c", 0.4603, 0.25, 0.744]], "relaxed_in": "r²SCAN", "starting_structure": "a measured one from the Crystallography Open Database"}, "ground_state": {"method": "r²SCAN", "program": "our DFT code", "energy_above_hull_meV_per_atom": 0, "magnetic_order_without_4f_moments": "none"}, "notes_on_the_results": {"notes": ["The conductivity would be 32% higher without four-phonon scattering, and 1% lower in the relaxation-time approximation.", "Our own correction for the longest sound waves, which phono3py's mesh samples poorly, gives 13% of the conductivity.", "The grains' walls are taken to scatter every phonon. The conductivity in grains includes 0.19 W/(m K) of tunnelling, which was calculated again with the walls' scattering added to the modes' widths. The values by axis within one grain include tunnelling.", "Tunnelling isn't calculated again for the mean values without four-phonon scattering and with one isotope of each element, but is held at 0.19 W/(m K).", "By the fitted force constants, the lowest optical mode at Γ is 36 cm⁻¹, moving the atoms mostly along b, with 53% of its kinetic energy on Er, 30% on Cu and 17% on S; and the lowest mode of the waves that double the cell, at q = (1/2, 0, 0), is 24 cm⁻¹, moving the atoms mostly along b, with 56% of its kinetic energy on Er, 24% on Cu and 20% on S (10% on S2). Under 40 cm⁻¹ the fit can be off by tens of cm⁻¹, and can hide a weak instability. A mode can be low because its atoms are heavy, so these shares needn't show which atom is held most loosely.", "At 300 K its phonons are strongly damped. Heat then also shifts their frequencies, which is left out, and can change the value by a third or more.", "A separate calculation of its harmonic spectrum, by frozen waves, found no imaginary mode at its own wavevectors."]}, "run_times": {"this_property": ["Drawing of randomly displaced supercells: 2 s on 4 vCPUs (AMD EPYC).", "Our DFT code, r²SCAN single point, 90 runs: from 11 s (48 atoms, 10 k-points) to 58 s (80 atoms, 16 k-points) on 16 vCPUs (AMD EPYC), summing to 38 min.", "Our DFT code, r²SCAN DFPT permittivity and Born charges with their ground state (16 atoms, 48 k-points, 384-point k-mesh for the field's response in a reduced basis): 4.0 min on 16 vCPUs (AMD EPYC).", "phono3py and FourPhonon, phonon Boltzmann transport with three-phonon scattering and randomly sampled four-phonon processes, after a fit of force constants to given forces (16 atoms, 585 three-phonon q-points): 5.5 min on 16 vCPUs (AMD EPYC).", "Together these used 13 vCPU-hours."]}}